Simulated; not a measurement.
{"formula": "Mg3BiN", "space_group": "C2/m", "property": "plasma frequency and Fermi velocity", "method": {"name": "r²SCAN", "program": "The DFT code and BoltzTraP2 26.3.1", "known_error": "In our tests on 28 metals, its plasma frequencies missed the measured ones by 13% in the median and were mostly too high, most of all in the magnets Fe and FeSn, at 1.7 and 2.6 times the measured."}, "notes": ["BoltzTraP2 interpolated the bands from 314 irreducible k-points. The sums over the Fermi surface are at 300 K, without spin–orbit coupling. The plasma frequency is Drude's, unscreened. All electrons are taken to have one mean free path λ, which isn't calculated. Correlations that make electrons heavier are left out."], "values": {"plasma_frequency_eV": 4.99, "rms_fermi_velocity_1e5_m_per_s": 9.87, "resistivity_times_mean_free_path_1e-16_ohm_m2": 21.4, "lowest_plasma_frequency_eV": 1.87, "highest_plasma_frequency_eV": 6.18, "resistivity_times_mean_free_path_along_best_axis_1e-16_ohm_m2": 15.0, "resistivity_times_mean_free_path_along_worst_axis_1e-16_ohm_m2": 98.1}, "structure": {"cell": {"a": 21.353, "b": 3.319, "c": 5.504, "beta": 95.66}, "sites": [["Mg", "4i", 0.0476, 0, 0.3494], ["Mg", "4i", 0.1922, 0, 0.7421], ["Mg", "4i", 0.4519, 0, 0.1454], ["Bi", "4i", 0.3318, 0, 0.7682], ["N", "2a", 0, 0, 0], ["N", "2d", 0, 0.5, 0.5]], "relaxed_in": "r²SCAN", "starting_structure": "a calculated one from the Alexandria database"}, "ground_state": {"method": "r²SCAN", "program": "dft", "energy_above_hull_meV_per_atom": 129, "magnetic_order": "none"}, "notes_on_the_results": {"notes": ["The plasma frequency is 6.18 eV along b, 5.73 along c and 1.87 normal to the bc plane, with a root mean square of 4.99. On their own k-mesh, these sums have 0.19 states per eV and atom at the Fermi level.", "The resistivity times λ is 15.0 × 10⁻¹⁶ Ω m² along c, 15.8 along b and 98.1 normal to the bc plane, with a harmonic mean of 21.4.", "The remaining notes are on the crystal's structure and ground state.", "The crystal lies 129 meV per atom above another structure of this formula, one built by analogy with a form of Mg₃SbN, in space group Pm-3m."]}, "run_times": {"this_property": ["r²SCAN single point with band energies, 3 runs (10 atoms, 288 k-points): from 11 s (bands at 128 k-points) to 19 s (bands at 314 k-points) on 16 vCPUs (Intel Xeon), summing to 47 s.", "BoltzTraP2, band interpolation and Boltzmann transport, 2 runs (10 atoms, 4 bands): 8 s (128 irreducible k-points) and 9 s (314 irreducible k-points) on 4 vCPUs (AMD EPYC).", "Together these used 14 vCPU-minutes."]}}